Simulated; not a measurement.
{"formula": "UN2", "space_group": "Fm-3m", "property": "Seebeck coefficient against doping and temperature", "of": {"carriers": "electrons"}, "method": {"name": "Boltzmann equation at a constant relaxation time, on HSE06's bands with spin–orbit coupling, as our own script fitted them to its levels and r²SCAN's", "program": "The DFT code and BoltzTraP2 26.3.1", "known_error": "In our tests on 16 doped crystals with gaps under 1 eV in r²SCAN, it missed 66 measured coefficients by 20 μV/K in the median, and nine in ten by under 70."}, "notes": ["BoltzTraP2 interpolated the bands from 222 k-points that symmetry leaves distinct, and misses further points near the edges by about 1 meV.", "Each mass is that of one parabolic band with as many electrons and the same conductivity or Seebeck coefficient. Those are of the electrons alone, and count the undoped crystal's own among them.", "While one sign of carrier conducts, the coefficient depends on how the relaxation time changes with energy, and not on its length. The second set of values has scattering in proportion to the density of states, which in doped crystals missed measurements by more, nearly always falling short, and sometimes had the wrong sign.", "Doping only moves the Fermi level in the static crystal's bands, which is crude at 10²¹ per cm³. Phonon drag and polarons are left out, and whether the crystal can be so doped or so heated isn't calculated.", "The remaining notes are on the crystal's structure and ground state.", "In our tests against measurement, r²SCAN bound U₂N₃ too strongly, by 0.12 to 0.15 eV per atom, though it had UN's formation energy right."], "caution": "Some of these results are doubtful; see the notes after them.", "values": {"net_doping_per_cm3": [1e+18, 1e+19, 1e+20, 1e+21], "seebeck_coefficient_microvolt_per_K": {"300 K": [-663, -465, -271, -108], "600 K": [-772, -574, -378, -196], "900 K": [-689, -640, -444, -254]}, "seebeck_coefficient_with_scattering_by_density_of_states_microvolt_per_K": {"300 K": [-605, -408, -216, -58], "600 K": [-699, -500, -304, -120], "900 K": [-646, -566, -370, -181]}, "conductivity_over_relaxation_time_1e18_per_ohm_m_s": {"300 K": [0.031, 0.31, 3.1, 28], "600 K": [0.025, 0.25, 2.4, 22], "900 K": [0.021, 0.18, 1.8, 17]}, "undoped_seebeck_coefficient_microvolt_per_K": {"900 K": 170}, "undoped_seebeck_coefficient_with_scattering_by_density_of_states_microvolt_per_K": {"900 K": 86}, "undoped_conductivity_over_relaxation_time_1e18_per_ohm_m_s": {"900 K": 0.011}, "undoped_carriers_of_each_sign_per_cm3": {"900 K": 2.5e+17}, "fermi_level_above_the_conduction_band_bottom_eV": {"300 K": [-0.14, -0.07, -0.01, 0.08], "600 K": [-0.33, -0.22, -0.09, 0.04], "900 K": [-0.57, -0.39, -0.21, -0.02]}, "conductivity_mass_in_electron_masses": {"300 K": [0.91, 0.91, 0.92, 1.0], "600 K": [1.1, 1.1, 1.2, 1.3], "900 K": [1.5, 1.5, 1.6, 1.7]}, "seebeck_mass_in_electron_masses": {"300 K": [3.7, 3.7, 3.7, 3.9], "600 K": [4.3, 4.3, 4.4, 4.7], "900 K": [4.9, 4.9, 4.9, 5.0]}, "highest_power_factor_over_relaxation_time_1e10_W_per_m_K2_s": {"300 K": 33, "600 K": 85, "900 K": 110}, "doping_at_that_power_factor_per_cm3": {"300 K": 7e+20, "600 K": 1e+21, "900 K": 1e+21}, "seebeck_coefficient_at_that_power_factor_microvolt_per_K": {"300 K": -130, "600 K": -196, "900 K": -254}, "gap_of_these_bands_eV": 1.35}, "structure": {"cell": {"a": 5.264}, "sites": [["U", "4a", 0, 0, 0], ["N", "8c", 0.25, 0.25, 0.25]], "relaxed_in": "r²SCAN", "starting_structure": "a measured one from the Crystallography Open Database"}, "ground_state": {"method": "r²SCAN", "program": "dft", "energy_above_hull_meV_per_atom": 0, "magnetic_order": "none"}, "notes_on_the_results": {"notes": ["The bands are r²SCAN's, corrected by a fit to HSE06's own levels at 64 k-points. Near the edges the fit misses a point that is left out of it by about 1 meV, on average.", "The bands have a gap of 1.35 eV, against a gap of 0.75 eV in r²SCAN with spin–orbit coupling. HSE06 places f bands only roughly, so these results would be unreliable if the narrow f bands of U lay near a band edge, which this calculation doesn't tell.", "Within 0.3 eV of their bottom, the conduction bands have minima at L (4 valleys) and at X (3 valleys, 0.19 eV higher). Valleys with a barrier of under 15 meV between them count as one.", "The undoped crystal's own electrons and holes change the coefficient by 10 μV/K or more up to 10¹⁸ per cm³ at 900 K, and the second set's often at heavier doping and lower temperature too. Those values hang on the gap, and on giving electrons and holes the same relaxation time.", "The undoped values hang on the gap, and the coefficient above all on the assumption that electrons and holes have the same relaxation time. At 300 and 600 K the gap is too wide for the sums to give them.", "The highest power factor is sought among the dopings of 10¹⁷ to 10²¹ per cm³ that give the coefficient the carriers' own sign, and leave the Fermi level within 0.5 eV of the gap. At 600 and 900 K it is still rising at one of those limits.", "The remaining notes are on the crystal's structure and ground state.", "At its size, the gap in r²SCAN is typically 20 to 40% too narrow, by our tests, and can be under half the real one."]}, "run_times": {"this_property": ["r²SCAN+SOC single point with band energies, 6 runs (3 atoms, 8×8×8 k-mesh): from 5 s (bands at 19 k-points) to 16 s (bands at 133 k-points) on 4 vCPUs (AMD EPYC), summing to 54 s.", "Gaussian-process model of a hybrid's correction to the bands, 3 runs: 2 s each on 4 vCPUs (AMD EPYC), summing to 6 s.", "HSE06+SOC single point with band energies, 2 runs (3 atoms, 6×6×6 k-mesh, light settings): 2.6 min (bands at 20 k-points) and 3.2 min (bands at 28 k-points) on 16 vCPUs (AMD EPYC).", "BoltzTraP2, band interpolation and Boltzmann transport (3 atoms, 5 bands, 222 irreducible k-points): 8 s on 4 vCPUs (AMD EPYC).", "BoltzTraP2, band interpolation and search for valleys (3 atoms, 5 bands, 222 irreducible k-points): 4 s on 4 vCPUs (AMD EPYC).", "Together these used 97 vCPU-minutes."]}}